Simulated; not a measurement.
{"formula": "AgMnF5", "space_group": "C2/c", "property": "orbital make-up of the electronic states", "method": {"name": "r²SCAN+U (U = 1.7 eV on Mn), with Löwdin's projections of the states", "program": "our DFT code", "known_error": "In our tests on eleven compounds of Cr to Ni, VASP's U, which acts on other orbitals than our DFT code's, gave the d states 1 to 9 points more of the valence edge, in one made the lowest empty state another band's, and moved the d states' centre up by up to 0.4 eV and the anion's p down by up to 0.6 in the five where those were compared, while another choice of orbitals often changes a share by 10 to 60% of itself."}, "notes": ["Our DFT code projects the states on free atoms' orbitals, made orthogonal by Löwdin's method, and our own script averages over energy, so counts and shares are approximate.", "A shell's centre is the mean energy of the middle 80% of its filled states, over all its element's atoms, and its marks are the means around their 10% and 90% points. Its count includes its share of the bonds, so a formally empty shell has one too.", "What a shell has below the lowest energy that is counted, as in the 2s bands of N, O and F, is left out, so its count can be short.", "Energies are from the Fermi level, and states are counted down to −12 eV. A shell may have gaps between its marks, so its centre is a mean and needn't be a level. Weight in a distant band can pull a mark far out, and the centre too.", "The U lowers the filled states of the shell that it acts on and raises the empty ones, so these figures depend on its size.", "Densities of states are of both spins, and are converged to about 5%, except beside narrow peaks and in dips. Those at the Fermi level are averaged over about 0.1 eV, so beside a steep edge they take in its tail.", "The rest of the states lies in shells that aren't named, such as most elements' outer s, or in no orbital, as between the atoms. Most metals' empty p shells aren't projected on, so their neighbours' counts and shares take in part of that weight.", "The remaining notes are on the crystal's structure and ground state.", "r²SCAN+U can choose the wrong magnetic order, or give one to a crystal that really has none."], "caution": "The crystal's structure or ground state is in some doubt; see the notes after the results.", "structure": {"cell": {"a": 7.626, "b": 7.853, "c": 7.586, "beta": 120.69}, "sites": [["Ag", "4a", 0, 0, 0], ["Mn", "4b", 0, 0.5, 0], ["F", "4e", 0, 0.459, 0.25], ["F", "8f", 0.0275, 0.2717, 0.9748], ["F", "8f", 0.222, 0.023, 0.3539]], "relaxed_in": "r²SCAN+U (U = 1.7 eV on Mn)", "starting_structure": "a calculated one, made by putting other elements into a structure from the Materials Project or the Crystallography Open Database and relaxing it with the learned potential PET-OMat"}, "values": {"filled_shells": {"Ag 4d": {"electrons_per_atom": 9.6, "centre_eV": -1.67, "lower_mark_eV": -4.2, "upper_mark_eV": -0.7}, "Mn 3d": {"electrons_per_atom": 4.6, "centre_eV": -4.73, "lower_mark_eV": -6.6, "upper_mark_eV": -1.6}, "F 2p": {"electrons_per_atom": 5.6, "centre_eV": -4.18, "lower_mark_eV": -6.3, "upper_mark_eV": -2.3}}, "states_at_the_fermi_level_per_eV_per_atom": 0.19, "mean_states_per_eV_per_atom_in_ranges_from_the_fermi_level": {"−1.5 to 0 eV": 0.63, "−0.3 to 0 eV": 0.2, "0 to 0.3 eV": 0.18, "0 to 1.5 eV": 0.099}, "shares_at_the_fermi_level_percent": {"Ag 4d": 58, "F 2p": 24, "Mn 3d": 14, "the rest": 4}, "states_at_the_fermi_level_per_eV_per_atom_of_its_element": {"Ag 4d": 0.79, "Mn 3d": 0.19, "F 2p": 0.066}}, "ground_state": {"method": "r²SCAN+U", "program": "our DFT code", "energy_above_hull_meV_per_atom": 2, "magnetic_order": "ferrimagnetic"}, "notes_on_the_results": {"notes": ["Within 1.5 eV of the Fermi level the density of states, per eV and atom and averaged over about 0.1 eV, is highest (2.02) at the lower end of that range. Within 1.5 eV of the Fermi level it is lowest (0.046) at +0.55 eV.", "The remaining notes are on the crystal's structure and ground state.", "The electrons with a U may settle in several states, and this is the lowest that a search found in this cell.", "The crystal comes out as a metal with its U, which suits insulators: a U favours moments, and an order of charges or orbitals that would open a gap can be missed."]}, "run_times": {"this_property": ["Our DFT code, r²SCAN+U single point with density of states (14 atoms, 294 k-points, 1,690-point k-mesh for the density of states, spin-polarised): 97 s on 16 vCPUs (AMD EPYC)."]}}